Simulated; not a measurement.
{"formula": "CaH2", "space_group": "Pnma", "property": "relaxed structure and ground state", "method": {"name": "revPBE+D3", "program": "dft", "in_general": "The crystal is relaxed with density functional theory in a plane-wave PAW code, using revPBE+D3, with spin. That is revPBE, a GGA functional, with the D3(BJ) correction for dispersion forces. DFT starts from a learned potential's guess (PET-MAD or PET-OMat) where that lies near the starting structure, and from the starting structure too where the guess goes far. A few collinear magnetic orders are tried wherever a moment survives, and the relaxation keeps the starting symmetry unless such an order lowers it. All this is at 0 K, for perfectly ordered crystals, without zero-point energy, spin–orbit coupling or a Hubbard U."}, "structure": {"cell": {"a": 5.768, "b": 3.51, "c": 6.662}, "sites": [["Ca", "4c", 0.2404, 0.25, 0.1108], ["H", "4c", 0.3537, 0.25, 0.4278], ["H", "4c", 0.4741, 0.25, 0.82]], "relaxed_in": "revPBE+D3", "starting_structure": "a measured one from the Crystallography Open Database", "before_relaxation": {"space_group": "Pnma", "cell": {"a": 5.97, "b": 3.602, "c": 6.834}, "sites": [["Ca", "4c", 0.2396, 0.25, 0.1099], ["H", "4c", 0.362, 0.25, 0.428], ["H", "4c", 0.471, 0.25, 0.828]]}}, "values": {"volume_Å3_per_atom": 11.24, "density_g_per_cm3": 2.07, "formation_energy_eV_per_atom": -0.646, "band_gap_eV": 3.09, "least_direct_gap_eV": 3.82, "magnetic_order": "none"}, "measured": ["Measured at 150 K: a = 5.970 Å, b = 3.602 Å and c = 6.834 Å (Lang et al., Journal of the American Chemical Society, 2010; COD 4103660). The relaxed volume is 8.2% smaller. In the measured cell, the relaxed fractional coordinates put every atom within 0.06 Å of its measured place."], "notes_on_the_results": {"notes": ["Relaxed CaH₂: space group Pnma, 12 atoms in the primitive cell, 11.24 Å³ per atom, 2.07 g/cm³", "Neighbours: Ca has 9 H at 2.21 to 2.56 Å. H1 has 4 Ca (3 at 2.21 and 1 at 2.25 Å). H2 has 5 Ca (1 at 2.36, 2 at 2.45 and 2 at 2.56 Å). The shortest Ca–Ca distance is 3.43 Å.", "Formation energy: −0.646 eV per atom, from fcc Ca (space group Fm-3m) and H₂ molecules.", "Magnetism: no moments survive from a start with parallel spins.", "Band gap (revPBE+D3): 3.09 eV, indirect, from a point near k = (0.33, 0, 0) to a point near k = (0.4, 0.38, 0). The least direct gap is 3.82 eV, at a point near k = (0.18, 0, 0.31). Here k is in the reciprocal axes of the conventional cell."]}, "run_times": {"this_calculation": ["revPBE+D3 single point, 2 runs (12 atoms): 7 s (60 k-points, spin-polarised) and 8 s (280 k-points) on 4 vCPUs (Intel Xeon).", "revPBE+D3 relaxation (12 atoms, 60 k-points, 6 steps): 8 s on 4 vCPUs (Intel Xeon).", "revPBE+D3 single point with band energies, 4 runs (12 atoms, 72 k-points): from 5 s (bands at 15 k-points) to 9 s (bands at 112 k-points) on 4 vCPUs (Intel Xeon), summing to 26 s.", "s-dftd3, D3 dispersion energies at several volumes (12 atoms): 1 s on 4 vCPUs (AMD EPYC).", "Together these used 3.3 vCPU-minutes."]}}